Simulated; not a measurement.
{"formula": "Ag2CdGeSe4", "space_group": "I-42m", "property": "Seebeck coefficient against doping and temperature", "of": {"carriers": "electrons"}, "method": {"name": "Boltzmann equation at a constant relaxation time, on r²SCAN's bands with spin–orbit coupling and without rVV10", "program": "The DFT code and BoltzTraP2 26.3.1", "known_error": "In our tests on 18 doped crystals with gaps under 1 eV in r²SCAN, it missed 76 measured coefficients by 24 μV/K in the median, and nine in ten by under 100."}, "notes": ["BoltzTraP2 interpolated the bands from 138 k-points that symmetry leaves distinct, and misses further points near the edges by about 1 meV.", "The undoped values hang on the gap, and the coefficient above all on the assumption that electrons and holes have the same relaxation time. At 300 K they hold only for a perfect crystal, since a real one's defects can outnumber so few carriers.", "Each mass is that of one parabolic band with as many electrons and the same conductivity or Seebeck coefficient. Those are of the electrons alone, and count the undoped crystal's own among them.", "The values without an axis are for grains of all orientations side by side.", "While one sign of carrier conducts, the coefficient depends on how the relaxation time changes with energy, and not on its length. The second set of values has scattering in proportion to the density of states, which in doped crystals missed measurements by more, nearly always falling short, and sometimes had the wrong sign.", "Doping only moves the Fermi level in the static crystal's bands, which is crude at 10²¹ per cm³. Phonon drag and polarons are left out, and whether the crystal can be so doped or so heated isn't calculated.", "The remaining notes are on the crystal's structure and ground state.", "r²SCAN+rVV10 puts Cu's and Ag's filled d levels too high, so such a compound's gap is typically 0.6 to 1.1 eV too narrow, and can close."], "caution": "Some of these results are doubtful; see the notes after them.", "values": {"net_doping_per_cm3": [1e+18, 1e+19, 1e+20, 1e+21], "seebeck_coefficient_microvolt_per_K": {"300 K": [-162, -56, null, null], "600 K": [-200, -110, null, null], "900 K": [-133, -141, -76, null]}, "seebeck_coefficient_with_scattering_by_density_of_states_microvolt_per_K": {"300 K": [-101, -14, null, null], "600 K": [-154, -41, null, null], "900 K": [-117, -68, 10, null]}, "seebeck_coefficient_by_axis_microvolt_per_K": {"a": {"300 K": [-160, -55, null, null], "600 K": [-198, -108, null, null], "900 K": [-129, -137, -76, null]}, "c": {"300 K": [-167, -60, null, null], "600 K": [-205, -116, null, null], "900 K": [-143, -148, -76, null]}}, "conductivity_over_relaxation_time_1e18_per_ohm_m_s": {"300 K": [0.34, 2.3, null, null], "600 K": [0.41, 2.2, null, null], "900 K": [1.1, 2.2, 11, null]}, "conductivity_over_relaxation_time_by_axis_1e18_per_ohm_m_s": {"a": {"300 K": [0.38, 2.5, null, null], "600 K": [0.44, 2.3, null, null], "900 K": [1.2, 2.3, 11, null]}, "c": {"300 K": [0.27, 2.0, null, null], "600 K": [0.33, 1.9, null, null], "900 K": [0.98, 1.9, 10, null]}}, "undoped_seebeck_coefficient_microvolt_per_K": {"300 K": -366, "600 K": -181, "900 K": -124}, "undoped_seebeck_coefficient_with_scattering_by_density_of_states_microvolt_per_K": {"300 K": -421, "600 K": -195, "900 K": -124}, "undoped_seebeck_coefficient_by_axis_microvolt_per_K": {"a": {"300 K": -372, "600 K": -182, "900 K": -120}, "c": {"300 K": -349, "600 K": -180, "900 K": -135}}, "undoped_conductivity_over_relaxation_time_1e18_per_ohm_m_s": {"300 K": 0.0066, "600 K": 0.26, "900 K": 1.1}, "undoped_conductivity_over_relaxation_time_by_axis_1e18_per_ohm_m_s": {"a": {"300 K": 0.0074, "600 K": 0.28, "900 K": 1.1}, "c": {"300 K": 0.0052, "600 K": 0.21, "900 K": 0.91}}, "undoped_carriers_of_each_sign_per_cm3": {"300 K": 1.6e+16, "600 K": 8.2e+17, "900 K": 4.4e+18}, "fermi_level_above_the_conduction_band_bottom_eV": {"300 K": [0.04, 0.19, null, null], "600 K": [0.01, 0.17, null, null], "900 K": [0.05, 0.14, 0.49, null]}, "conductivity_mass_in_electron_masses": {"300 K": [0.083, 0.12, null, null], "600 K": [0.1, 0.13, null, null], "900 K": [0.13, 0.15, 0.26, null]}, "seebeck_mass_in_electron_masses": {"300 K": [0.068, 0.089, null, null], "600 K": [0.079, 0.094, null, null], "900 K": [0.096, 0.1, 0.19, null]}, "highest_power_factor_over_relaxation_time_1e10_W_per_m_K2_s": {"300 K": 0.92, "600 K": 2.6, "900 K": 6.2}, "doping_at_that_power_factor_per_cm3": {"300 K": 2e+18, "600 K": 9e+18, "900 K": 1e+20}, "seebeck_coefficient_at_that_power_factor_microvolt_per_K": {"300 K": -131, "600 K": -117, "900 K": -76}, "with_a_coefficient_of_at_least_100_microvolt_per_K": {"highest_power_factor_over_relaxation_time_1e10_W_per_m_K2_s": {"900 K": 5.2}, "doping_at_that_power_factor_per_cm3": {"900 K": 3e+19}, "seebeck_coefficient_at_that_power_factor_microvolt_per_K": {"900 K": -101}}, "gap_of_these_bands_eV": 0.25}, "structure": {"cell": {"a": 5.856, "c": 12.126}, "sites": [["Ag", "4d", 0, 0.5, 0.25], ["Cd", "2a", 0, 0, 0], ["Ge", "2b", 0, 0, 0.5], ["Se", "8i", 0.2286, 0.2286, 0.3812]], "relaxed_in": "r²SCAN+rVV10", "starting_structure": "a calculated one, made by putting other elements into a structure from the Materials Project or the Crystallography Open Database and relaxing it with the learned potential PET-OMat"}, "ground_state": {"method": "r²SCAN+rVV10", "program": "dft", "energy_above_hull_meV_per_atom": 21, "magnetic_order": "none"}, "notes_on_the_results": {"notes": ["The undoped crystal's own electrons and holes change the coefficient by 10 μV/K or more up to 10¹⁸ per cm³ at 600 K and up to 10¹⁹ at 900 K, and the second set's often at heavier doping and lower temperature too. Those values hang on the gap, and on giving electrons and holes the same relaxation time. r²SCAN usually makes a gap too narrow. HSE06 gives these bands a gap of 0.81 eV.", "The bands have a gap of 0.25 eV, against a gap of 0.32 eV without spin–orbit coupling.", "Within 0.3 eV of their bottom, the conduction bands have minima at Γ (one valley).", "A null Seebeck coefficient at one doping is where the Fermi level would lie over 0.5 eV beyond the gap, which wasn't calculated.", "The highest power factor is sought among the dopings of 10¹⁷ to 10²¹ per cm³ that give the coefficient the carriers' own sign, and leave the Fermi level within 0.5 eV of the gap. At 900 K it is still rising at one of those limits. At 900 K its coefficient is under 100 μV/K in size, so the carriers' own conduction of heat would leave a poor thermoelectric."]}, "run_times": {"this_property": ["r²SCAN single point, 2 runs (8 atoms): 10 s (75 k-points) and 18 s (200 k-points) on 4 vCPUs (AMD EPYC).", "r²SCAN single point with band energies, 2 runs (8 atoms, 147 k-points): 12 s (bands at 3 k-points) and 26 s (bands at 70 k-points) on 4 vCPUs (AMD EPYC).", "r²SCAN+SOC single point with band energies, 4 runs (8 atoms, 5×5×5 k-mesh): from 10 s (bands at 12 k-points) to 48 s (bands at 84 k-points) on 16 vCPUs (AMD EPYC), summing to 1.7 min.", "BoltzTraP2, band interpolation and Boltzmann transport (8 atoms, 8 bands, 138 irreducible k-points): 6 s on 4 vCPUs (AMD EPYC).", "BoltzTraP2, band interpolation and search for valleys (8 atoms, 8 bands, 138 irreducible k-points): 6 s on 4 vCPUs (AMD EPYC).", "Together these used 32 vCPU-minutes."]}}